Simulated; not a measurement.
{"formula": "LaAgSn2Se4", "space_group": "P2/m", "property": "Mössbauer parameters", "of": {"nucleus": "119Sn"}, "method": {"name": "r²SCAN+rVV10", "program": "dft", "known_error": "In our tests its isomer shifts missed 27 measured ones by 0.12 mm/s on average, and its splittings were typically a quarter off, and too large for tin(II)."}, "notes": ["The parameters are for atoms at rest. Velocities are for the γ ray of 23.87 keV. The splitting has the sign of eQVzz, for the excited level's tabulated quadrupole moment Q of −132 mb (Stone, IAEA, INDC(NDS)-0833, 2021). A site's number counts its element's sites in the structure's order.", "The isomer shift is against CaSnO₃ or SnO₂, from the density at the nucleus by a straight line that is fitted to the measured shifts of 27 sites. How well it ranks similar crystals hasn't been tested.", "Spin–orbit coupling is left out, which can move the gradients at and beside Sn. In our tests it moved some heavy elements' by next to nothing, and Bi's in Bi₂Se₃ by over half.", "The remaining notes are on the crystal's structure and ground state.", "r²SCAN+rVV10 puts Cu's and Ag's filled d levels too high, so such a compound's gap is typically 0.6 to 1.1 eV too narrow, and can close."], "structure": {"cell": {"a": 7.057, "b": 4.257, "c": 7.547, "beta": 109.54}, "sites": [["Ag", "1a", 0, 0, 0], ["La", "1e", 0.5, 0.5, 0], ["Sn", "1f", 0, 0.5, 0.5], ["Sn", "1g", 0.5, 0, 0.5], ["Se", "2m", 0.2489, 0, 0.7517], ["Se", "2n", 0.2433, 0.5, 0.243]], "relaxed_in": "r²SCAN+rVV10", "starting_structure": "a calculated one from the Alexandria database"}, "values": {"sites": {"Sn1": {"isomer_shift_mm_per_s": 3.98, "quadrupole_splitting_mm_per_s": 0.36, "Vzz_1e21_V_per_m2": -4.35, "asymmetry": 0.15, "Vzz_axis": "towards a neighbouring Se"}, "Sn2": {"isomer_shift_mm_per_s": 3.84, "quadrupole_splitting_mm_per_s": -0.11, "Vzz_1e21_V_per_m2": 1.37, "asymmetry": 0.25, "Vzz_axis": "at 16° to its shortest bond (to Se)"}}, "mean_isomer_shift_mm_per_s": 3.91}, "ground_state": {"method": "r²SCAN+rVV10", "program": "dft", "energy_above_hull_meV_per_atom": 121, "magnetic_order": "none"}, "notes_on_the_results": {"notes": ["By Löwdin's projections, Sn1's valence shell holds 1.92 s and 1.63 p electrons, of which the p orbital along the axis of Vzz holds 0.57 electrons, and the two across it 0.53 each on average; Sn2's valence shell holds 1.92 s and 1.70 p electrons, of which the p orbital along the axis of Vzz holds 0.56 electrons, and the two across it 0.57 each on average. These counts move charge from anions to cations, so they compare only between sites with like neighbours, and to about 0.03 electron. In our tests an imbalance of under 0.2 electron followed the gradient poorly. In a few test crystals an s electron was worth about +3.6 mm/s of shift, and a p electron −0.4."]}, "run_times": {"this_property": ["r²SCAN+rVV10 single point with electric field gradients (8 atoms, 200 k-points): 17 s on 4 vCPUs (AMD EPYC).", "r²SCAN+rVV10 single point (8 atoms, 200 k-points): 29 s on 4 vCPUs (AMD EPYC).", "Together these used 3.1 vCPU-minutes."]}}